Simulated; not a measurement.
{"formula": "MnRh2As", "space_group": "Immm", "property": "relaxed structure and formation energy", "method": {"name": "r²SCAN", "program": "dft", "known_error": "On magnetic metals in our tests, it missed measured formation enthalpies by 0.08 eV per atom and volumes by 2% on average. Its competing phases and elements may have used any of our builds. Put on one zero, their energies agreed within 0.13 meV per atom in nine of ten, but about one magnetic run in fifty ended in another state."}, "notes": ["A learned potential took the relaxation's first steps, and DFT finished it. No distortion of lower symmetry was looked for, except any that an order of spins or orbitals brings, so the crystal may be unstable against one.", "The hull is built from a list of measured and predicted phases of these elements, in the same method. Most of those were relaxed by a learned potential and then loosely by DFT, which in a few left the potential's cell as it was.", "In our tests the cohesive energies of 22 transition metals missed by 0.4 eV per atom on average, and a compound carries its elements' errors in proportion.", "The states at the Fermi level are averaged over about 0.1 eV.", "Our list of phases has no other structure of this formula, so none was compared.", "r²SCAN can give a metal moments that are too large, or that the real one lacks, and can choose the wrong order."], "values": {"formation_energy_eV_per_atom": -0.406, "energy_above_hull_meV_per_atom": 105, "cohesive_energy_eV_per_atom": 4.65, "band_gap_eV": 0.0, "states_at_fermi_level_per_eV_per_atom": 0.33, "unenhanced_sommerfeld_coefficient_mJ_per_K2_per_mol_of_atoms": 0.78, "density_g_per_cm3": 9.86, "volume_Å3_per_atom": 14.13, "magnetic_order": "ferromagnetic", "kind_of_order_is_decided_in_this_method": true, "net_moment_μB_per_formula_unit": 4.33, "dimensions_of_bonding": 3, "is_polar": false, "nearest_neighbours_Å": {"Rh–As": 2.49, "Mn–Rh": 2.64}, "neighbours": {"Mn": "8 Rh (4 at 2.64 and 4 at 2.71 Å) and 4 As at 2.84 Å", "Rh": "4 As (2 at 2.49 and 2 at 2.85 Å), 4 Mn (2 at 2.64 and 2 at 2.71 Å) and 4 Rh at 2.86 Å [RhAs₄ tetrahedron, uneven bonds, angles 95 to 116°]", "As": "8 Rh (4 at 2.49 and 4 at 2.85 Å) and 4 Mn at 2.84 Å"}, "shortest_distances_of_other_pairs_Å": {"Mn–Mn": 3.83}, "lowest_mixture_of_other_formulas": [{"formula": "Mn5Rh6As", "space_group": "Immm", "share_of_atoms": 0.6, "formation_energy_eV_per_atom": -0.487, "structure_is_by_analogy": true}, {"formula": "RhAs2", "space_group": "P2_1/c", "share_of_atoms": 0.2, "formation_energy_eV_per_atom": -0.568, "structure_is_from": "the Materials Project"}, {"formula": "Rh2As", "space_group": "Fm-3m", "share_of_atoms": 0.2, "formation_energy_eV_per_atom": -0.525, "structure_is_from": "the Materials Project"}], "energy_above_that_mixture_meV_per_atom": 105}, "structure": {"cell": {"a": 3.825, "b": 4.206, "c": 7.025}, "sites": [["Mn", "2a", 0, 0, 0], ["Rh", "4j", 0.5, 0, 0.273], ["As", "2c", 0.5, 0.5, 0]], "relaxed_in": "r²SCAN", "before_relaxation": {"source": "a calculated one from the Alexandria database", "space_group": "Immm", "cell": {"a": 3.897, "b": 4.191, "c": 7.029}, "sites": [["Mn", "2a", 0, 0, 0], ["Rh", "4j", 0.5, 0, 0.2668], ["As", "2c", 0.5, 0.5, 0]]}}, "notes_on_the_results": {"notes": ["Through its 4 As, Mn shares edges with 4 Mn and 8 Rh, and corners with 4 Mn (Mn–As–Mn 180°) and 16 Rh. Through its 4 As, Rh shares edges with 4 Mn and 6 Rh, and corners with 8 Mn and 16 Rh (Rh–As–Rh 95 to 180°).", "The formation energy is relative to antiferromagnetic δ-Mn (lower in r²SCAN than its usual form), fcc Rh and black As (not its usual form)."]}, "run_times": {"relaxation_and_ground_state": ["The learned potential PET-OMat, first guess at the structure, which DFT may not use (4 atoms): 7 s on 4 vCPUs (Intel Xeon).", "r²SCAN single point, 6 runs (spin-polarised): from 8 s (4 atoms, 144 k-points) to 27 s (8 atoms, 360 k-points, light settings) on 4 vCPUs (Intel Xeon), summing to 94 s.", "r²SCAN single point, 10 runs (spin-polarised): from 9 s (8 atoms, 500 k-points, light settings) to 60 s (16 atoms, 432 k-points) on 16 vCPUs (Intel Xeon), summing to 3.8 min.", "r²SCAN relaxation, 6 runs (spin-polarised): from 9 s (4 atoms, 720 k-points, 6 steps) to 47 s (16 atoms, 200 k-points, 6 steps) on 16 vCPUs, summing to 2.9 min.", "r²SCAN single point with band energies (4 atoms, 3,888 k-points, bands at 605 k-points, spin-polarised): 23 s on 16 vCPUs (Intel Xeon).", "Together these used 2.0 vCPU-hours."]}}